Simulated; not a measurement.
{"material": "amorphous SiO₂/largely crystalline HfO₂ with an oxide layer of 50% Gd and 50% Sm", "family": "dipole layers between amorphous silica and largely crystalline hafnia", "design": {"dopant": "Sm", "codopant": "Gd", "share": 50}, "added_cations_1e14_per_cm2": {"Gd": 3.63, "Sm": 3.63}, "method": "Learned potentials made this structure. NEP89 quenched the two films, and PET-MAD relaxed them, and then, with every mass set to 25 u, melted the middle of the stack at 5000 K, held it at 3200 K for 4.5 ps, cooled it to 1400 K in 9 ps and then to 100 K, and relaxed it. r²SCAN in VASP at 420 eV (PAW, Γ point, dipole correction) then relaxed it for up to 12 steps, towards 0.12 eV/Å. Atoms tagged 0 stayed where the potentials put them, and those tagged 2 moved as one body. A threshold shift is the vacuum step of a blank, which is the same stack with a layer of HfO₂, less this stack's. The learned potential is poor for open 4f shells, so it melted Y in place of Gd, and only the DFT relaxation tells the two apart. There Gd is trivalent, with its 4f electrons held in the core, so their levels are left out of the gap. The learned potential is poor for open 4f shells, so it melted Y in place of Sm, and only the DFT relaxation tells the two apart. There Sm is trivalent, with its 4f electrons held in the core, so their levels are left out of the gap. Our DFT code has no PAW file of Eu, Gd or Yb with 4f in the core, so VASP calculated these cells. The undoped ones are our DFT code's.", "check_against_measurements": "This method missed its check: for six elements, differences between mean shifts were 0.32 V off, where 0.25 was allowed and predicting no change gives 0.44. That supports a large change's direction, and not its size. The other quantities are unchecked. Measured with Gd alone, in other stacks: about −0.35 V from a cap of unknown dose, though +0.11 V without the gate's silicon overlayer (Caraveo-Frescas et al., Applied Physics Letters, 2012). No measured shift was compared for Sm.", "limits": "There is no silicon channel, gate metal or fixed charge, and the layer was put at the interface by hand. The potentials have no explicit long-range electrostatics. PET-MAD's energies favour large dipoles more than r²SCAN's do, so it probably exaggerates differences between layers. The slab's free faces can set its gap. The melt's height is fixed by an assumed volume for each oxide, which the added thickness mostly repeats.", "note": "This is one small glass. Its step scatters from glass to glass by 0.6 to 1.2 V, depending on the layer, so only the mean of many is a prediction. A state's shares are of its weight inside VASP's PAW spheres, and another division would give other shares.", "caution": "Some of these results are doubtful; see the notes after them.", "zero_of_the_shifts": "The blank only adds HfO₂ to HfO₂, which should shift nothing, yet its vacuum step lies 0.26 ± 0.05 V from that of the stack with no layer, for an unknown cause. So the zero of these shifts is unsure by about that much, and those from the blank were mostly more negative than the measured ones.", "threshold_shift_of_all_cells_V": {"mean": -0.564, "standard_error": 0.083, "cells": 127, "mean_from_the_stack_with_no_layer": -0.296}, "r2SCAN": {"vacuum_step_hafnia_less_silica_eV": -1.37, "slab_gap_eV": 4.309, "highest_filled_state_shares": {"O": 0.94, "Si": 0.0, "Hf": 0.04, "Gd": 0.01, "Sm": 0.01}, "lowest_empty_state_shares": {"O": 0.22, "Si": 0.0, "Hf": 0.71, "Gd": 0.05, "Sm": 0.02}, "threshold_shift_V": 0.419, "largest_force_left_eV_per_angstrom": 0.106, "dopants": {"Gd": {"effective_coordination_number": 5.4, "oxygen_bond_angstrom": 2.337, "share_of_its_oxygens_on_Si": 0.65, "share_of_its_oxygens_on_Hf": 0.35}, "Sm": {"effective_coordination_number": 5.44, "oxygen_bond_angstrom": 2.331, "share_of_its_oxygens_on_Si": 0.67, "share_of_its_oxygens_on_Hf": 0.38}}, "Si_O_Si_bridges": 39, "oxygens_on_one_Si": 18, "O_O_bonds": 0}, "structure_from_the_learned_potentials": {"cell_angstrom": [10.5, 10.5, 29.0], "elements": "O O O O Si O O Si O O O Si O O Si O O Si O O O O O O O O O O Si O Si O Si O O Si O Si O O O O Si O Si O O Si O O Si Si Si O O Si O O O O O Si Si O Si Si O Si Si Si O O O O O O O O O O Hf Hf Hf Hf Hf O Hf O O Hf Hf O O O O O O O O Hf O O O Hf Hf O Hf O O Hf Hf O Hf O O Hf O O O O O O Hf O O Hf Hf Hf O O Hf Hf Hf O Hf O O O O O O O O O O O Gd Sm O O Sm O O Sm O O Gd O O O Gd Sm O Gd", "tags": "01000010101100001000110010110110011101110110101010101000111111100011011021212121222121112212122222112212122111122221211112211211211122221111122111111111111111111111", "positions_angstrom": [[1.927, 1.31, 7.555], [9.828, 10.02, 15.513], [3.949, 4.829, 5.783], [0.362, 1.265, 5.434], [1.901, 1.433, 5.922], [4.692, 8.739, 5.299], [8.059, 7.237, 9.907], [2.369, 4.428, 5.913], [0.508, 1.532, 14.306], [0.579, 6.617, 7.357], [10.275, 6.656, 12.574], [2.54, 7.273, 14.101], [9.398, 4.539, 7.134], [5.057, 4.369, 7.984], [8.849, 8.543, 5.979], [2.846, 0.21, 5.407], [0.585, 9.662, 11.98], [0.757, 1.27, 8.671], [10.086, 7.746, 5.258], [2.122, 8.178, 5.778], [8.804, 0.207, 13.262], [9.514, 4.438, 13.859], [7.41, 8.107, 5.346], [7.438, 3.297, 8.36], [5.692, 2.94, 10.23], [5.612, 6.641, 6.593], [4.719, 7.895, 9.41], [4.104, 9.511, 12.243], [5.364, 5.053, 6.553], [0.402, 4.13, 11.801], [4.581, 3.518, 14.296], [6.166, 9.104, 7.417], [8.04, 3.655, 6.883], [5.72, 2.698, 15.124], [0.135, 5.025, 9.45], [9.112, 8.226, 9.176], [9.86, 1.13, 7.866], [9.553, 0.875, 14.667], [8.398, 1.779, 15.299], [0.939, 2.579, 9.666], [2.357, 2.89, 5.36], [9.078, 9.697, 9.958], [7.29, 6.28, 10.959], [6.804, 4.389, 6.072], [1.163, 4.081, 10.335], [1.598, 4.3, 7.369], [4.559, 1.372, 11.834], [5.981, 8.136, 6.11], [7.049, 2.085, 12.412], [1.528, 5.65, 5.159], [5.623, 2.611, 11.792], [9.491, 1.085, 6.279], [6.167, 3.98, 9.114], [8.904, 10.156, 5.828], [3.611, 9.394, 7.605], [0.962, 7.053, 5.84], [5.11, 3.815, 12.736], [0.17, 7.994, 9.719], [8.31, 5.204, 11.631], [1.1, 0.006, 9.589], [6.272, 5.372, 9.998], [7.242, 0.522, 12.868], [5.038, 10.383, 11.245], [8.875, 8.168, 7.553], [4.966, 9.235, 8.496], [0.256, 5.11, 7.872], [6.631, 10.116, 11.635], [9.761, 5.158, 12.418], [3.306, 9.262, 6.006], [0.182, 9.498, 10.446], [5.019, 10.428, 9.625], [8.444, 2.309, 6.059], [2.603, 6.494, 23.779], [2.906, 2.311, 19.407], [2.599, 1.244, 23.782], [4.544, 10.062, 17.993], [6.101, 8.934, 23.838], [7.488, 4.597, 17.335], [4.348, 1.284, 21.828], [0.627, 8.062, 17.635], [9.602, 5.122, 22.308], [4.351, 2.537, 23.412], [0.852, 7.786, 23.41], [9.488, 4.147, 18.315], [7.85, 7.786, 23.409], [1.348, 0.286, 17.808], [9.343, 8.575, 16.893], [9.162, 5.339, 19.988], [7.85, 1.286, 21.827], [0.851, 2.536, 23.41], [1.052, 1.036, 19.542], [2.602, 8.934, 23.841], [2.713, 7.8, 19.355], [0.853, 4.008, 22.022], [0.847, 1.285, 21.826], [2.602, 3.685, 23.839], [9.6, 6.49, 23.78], [7.848, 6.536, 21.825], [1.974, 5.923, 14.842], [4.33, 0.857, 19.598], [6.099, 6.493, 23.78], [9.601, 3.682, 23.833], [6.086, 8.84, 15.861], [2.604, 10.372, 22.313], [7.854, 0.876, 19.516], [6.101, 1.244, 23.782], [6.101, 5.123, 22.309], [6.256, 0.04, 14.037], [6.13, 0.133, 20.238], [7.975, 6.972, 19.835], [2.223, 4.027, 18.678], [7.851, 9.259, 22.022], [6.101, 10.373, 22.312], [9.602, 8.93, 23.833], [6.102, 3.684, 23.836], [6.187, 3.893, 18.606], [4.349, 6.534, 21.823], [9.618, 8.014, 19.926], [8.015, 2.812, 19.108], [9.667, 0.314, 20.072], [6.129, 5.196, 20.13], [4.351, 4.007, 22.022], [4.351, 7.785, 23.41], [5.52, 2.042, 18.346], [6.011, 7.785, 19.749], [7.852, 2.537, 23.41], [6.101, 8.611, 17.795], [3.628, 5.794, 16.321], [4.351, 9.257, 22.023], [2.645, 5.322, 20.189], [0.864, 7.086, 19.538], [4.319, 6.575, 19.619], [9.603, 10.372, 22.31], [0.855, 9.259, 22.023], [2.602, 5.122, 22.31], [7.851, 4.009, 22.021], [7.602, 10.185, 17.889], [6.259, 6.981, 12.006], [4.537, 7.21, 17.604], [4.301, 4.827, 18.231], [2.629, 4.734, 10.428], [9.601, 1.24, 23.782], [0.85, 6.533, 21.825], [9.911, 3.859, 16.409], [7.849, 7.48, 17.857], [0.436, 2.912, 18.98], [5.372, 8.371, 13.751], [5.574, 0.67, 16.026], [0.684, 5.439, 18.422], [2.631, 10.42, 20.229], [1.034, 3.798, 14.881], [3.712, 7.624, 15.237], [1.634, 8.626, 14.225], [4.108, 6.371, 10.784], [3.55, 0.043, 15.344], [3.108, 2.844, 14.196], [2.482, 0.413, 13.572], [4.781, 4.997, 15.008], [9.172, 7.476, 15.375], [2.39, 4.187, 16.691], [2.594, 9.256, 17.066], [10.022, 8.474, 13.602], [3.388, 7.005, 12.764], [7.981, 3.851, 15.273]]}, "structure_after_r2SCAN": {"cell_angstrom": [10.5, 10.5, 29.0], "elements": "O O O O Si O O Si O O O Si O O Si O O Si O O O O O O O O O O Si O Si O Si O O Si O Si O O O O Si O Si O O Si O O Si Si Si O O Si O O O O O Si Si O Si Si O Si Si Si O O O O O O O O O O Hf Hf Hf Hf Hf O Hf O O Hf Hf O O O O O O O O Hf O O O Hf Hf O Hf O O Hf Hf O Hf O O Hf O O O O O O Hf O O Hf Hf Hf O O Hf Hf Hf O Hf O O O O O O O O O O O Gd Sm O O Sm O O Sm O O Gd O O O Gd Sm O Gd", "tags": "01000010101100001000110010110110011101110110101010101000111111100011011021212121222121112212122222112212122111122221211112211211211122221111122111111111111111111111", "positions_angstrom": [[1.927, 1.31, 7.555], [9.628, 9.639, 15.477], [3.949, 4.829, 5.783], [0.362, 1.265, 5.434], [1.901, 1.433, 5.922], [4.692, 8.739, 5.299], [8.093, 7.148, 9.896], [2.369, 4.428, 5.913], [0.369, 1.11, 14.229], [0.579, 6.617, 7.357], [10.266, 6.372, 12.411], [2.388, 6.904, 14.094], [9.398, 4.539, 7.134], [5.057, 4.369, 7.984], [8.849, 8.543, 5.979], [2.846, 0.21, 5.407], [0.731, 9.485, 11.939], [0.757, 1.27, 8.671], [10.086, 7.746, 5.258], [2.122, 8.178, 5.778], [8.759, -0.105, 13.129], [9.322, 4.176, 13.714], [7.41, 8.107, 5.346], [7.438, 3.297, 8.36], [5.684, 2.829, 10.181], [5.612, 6.641, 6.593], [4.778, 7.911, 9.408], [4.04, 9.24, 12.003], [5.364, 5.053, 6.553], [0.362, 3.896, 11.777], [4.49, 3.118, 14.171], [6.166, 9.104, 7.417], [8.04, 3.655, 6.883], [5.61, 2.3, 15.014], [0.135, 4.994, 9.454], [9.121, 8.176, 9.176], [9.86, 1.13, 7.866], [9.414, 0.487, 14.612], [8.2, 1.355, 15.198], [0.911, 2.543, 9.647], [2.357, 2.89, 5.36], [9.113, 9.616, 10.019], [7.294, 6.167, 10.911], [6.804, 4.389, 6.072], [1.134, 4.009, 10.324], [1.598, 4.3, 7.369], [4.558, 1.145, 11.789], [5.981, 8.136, 6.11], [7.033, 1.816, 12.35], [1.528, 5.65, 5.159], [5.623, 2.378, 11.711], [9.491, 1.085, 6.279], [6.144, 3.916, 9.107], [8.904, 10.156, 5.828], [3.611, 9.394, 7.605], [0.962, 7.053, 5.84], [5.099, 3.546, 12.682], [0.204, 7.942, 9.652], [8.269, 4.99, 11.462], [1.098, -0.009, 9.576], [6.236, 5.313, 9.963], [7.209, 0.213, 12.71], [5.006, 10.183, 11.123], [8.875, 8.168, 7.553], [4.966, 9.235, 8.496], [0.256, 5.11, 7.872], [6.608, 9.92, 11.414], [9.667, 4.904, 12.313], [3.306, 9.262, 6.006], [0.243, 9.422, 10.416], [4.971, 10.474, 9.532], [8.444, 2.309, 6.059], [2.519, 5.799, 23.524], [2.797, 1.658, 19.169], [2.515, 0.55, 23.527], [4.43, 9.465, 17.797], [6.017, 8.239, 23.582], [7.394, 4.118, 17.215], [4.264, 0.589, 21.572], [0.511, 7.53, 17.495], [9.518, 4.428, 22.052], [4.268, 1.843, 23.156], [0.768, 7.091, 23.154], [9.396, 3.522, 18.12], [7.766, 7.092, 23.154], [1.196, -0.215, 17.537], [9.216, 8.119, 16.797], [9.076, 4.68, 19.779], [7.766, 0.592, 21.572], [0.768, 1.841, 23.155], [0.958, 0.428, 19.309], [2.518, 8.24, 23.586], [2.634, 7.086, 19.146], [0.769, 3.313, 21.766], [0.763, 0.591, 21.57], [2.518, 2.991, 23.584], [9.516, 5.796, 23.524], [7.765, 5.842, 21.569], [1.852, 5.505, 14.723], [4.224, 0.221, 19.396], [6.016, 5.798, 23.524], [9.518, 2.987, 23.577], [6.051, 8.336, 15.742], [2.52, 9.678, 22.057], [7.759, 0.278, 19.332], [6.017, 0.55, 23.527], [6.017, 4.428, 22.053], [6.254, -0.374, 13.857], [6.038, -0.533, 19.994], [7.868, 6.298, 19.602], [2.123, 3.39, 18.463], [7.767, 8.565, 21.766], [6.017, 9.678, 22.056], [9.518, 8.236, 23.578], [6.018, 2.99, 23.581], [6.076, 3.292, 18.372], [4.265, 5.84, 21.567], [9.491, 7.356, 19.742], [7.914, 2.186, 18.844], [9.575, -0.317, 19.822], [6.054, 4.526, 19.913], [4.267, 3.313, 21.767], [4.267, 7.09, 23.154], [5.422, 1.432, 18.192], [5.935, 7.125, 19.588], [7.768, 1.843, 23.155], [5.988, 8.021, 17.666], [3.481, 5.296, 16.216], [4.267, 8.563, 21.768], [2.608, 4.604, 19.977], [0.746, 6.484, 19.29], [4.242, 5.911, 19.424], [9.519, 9.678, 22.054], [0.771, 8.564, 21.768], [2.518, 4.428, 22.054], [7.767, 3.314, 21.765], [7.529, 9.626, 17.695], [6.316, 6.846, 12.016], [4.557, 6.578, 17.458], [4.215, 4.207, 18.02], [2.601, 4.628, 10.422], [9.518, 0.546, 23.527], [0.766, 5.839, 21.57], [9.74, 3.351, 16.203], [7.752, 6.955, 17.679], [0.34, 2.294, 18.755], [5.182, 8.077, 13.726], [5.667, 0.21, 15.96], [0.598, 4.818, 18.232], [2.522, 9.765, 19.972], [0.885, 3.384, 14.649], [3.545, 7.17, 15.262], [1.485, 8.243, 14.291], [4.057, 6.317, 10.725], [3.627, -0.528, 15.037], [3.048, 2.406, 13.984], [2.447, 0.099, 13.345], [4.644, 4.585, 14.902], [9.077, 7.079, 15.247], [2.295, 3.648, 16.499], [2.475, 8.762, 16.762], [9.871, 8.182, 13.48], [3.286, 6.804, 12.767], [7.778, 3.475, 15.085]]}, "notes_on_the_results": {"known_limit": "Where our DFT code holds a lanthanide's 4f shell in the core, it uses pslibrary's PAW files with an added f projector. That projector was set by agreement with VASP, so a repeat in VASP isn't wholly independent. "}, "run_times": ["melt and quench of 2 cells with the learned potential PET-MAD, 64 runs (164 atoms): 3,923 to 6,856 s each on 4 vCPUs (AMD EPYC).", "r²SCAN relaxation in VASP, 127 runs (164 atoms): 1,276 to 7,498 s each on 16 vCPUs (AMD EPYC, Intel Xeon).", "HSE06 single point in VASP, 4 runs (164 atoms): 1,474 to 2,266 s each on 16 vCPUs (AMD EPYC)."]}